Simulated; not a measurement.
{"formula": "RhAs3", "space_group": "Im-3", "property": "Seebeck coefficient against doping and temperature", "of": {"carriers": "holes"}, "method": {"name": "Boltzmann equation at a constant relaxation time, on HSE06's bands with spin–orbit coupling, as our own script fitted them to its levels and r²SCAN's", "program": "The DFT code and BoltzTraP2 26.3.1", "known_error": "In our tests on five undoped semimetals at 300 K, it had the wrong sign in two, and missed the measured coefficients by 8 to 79 μV/K, while it gave another, Fe₂VAl, a false gap of about 1 eV. In later tests with the DFT code on ScAs and WSi₂, whose bands overlap by over 1 eV, it had the right signs, and missed their small coefficients by up to 7 μV/K. In our tests on 16 doped crystals with gaps under 1 eV in r²SCAN, it missed 66 measured coefficients by 20 μV/K in the median, and nine in ten by under 70."}, "notes": ["BoltzTraP2 interpolated the bands from 187 k-points that symmetry leaves distinct, and misses further points near the edges by about 3 meV.", "The undoped values hang on the gap, and the coefficient above all on the assumption that electrons and holes have the same relaxation time.", "Each mass is that of one parabolic band with as many holes and the same conductivity or Seebeck coefficient. Those are of the holes alone, and count the undoped crystal's own among them.", "While one sign of carrier conducts, the coefficient depends on how the relaxation time changes with energy, and not on its length. The second set of values has scattering in proportion to the density of states, which in doped crystals missed measurements by more, nearly always falling short, and sometimes had the wrong sign.", "Doping only moves the Fermi level in the static crystal's bands, which is crude at 10²¹ per cm³. Phonon drag and polarons are left out, and whether the crystal can be so doped or so heated isn't calculated."], "caution": "Some of these results are doubtful; see the notes after them.", "values": {"net_doping_per_cm3": [1e+18, 1e+19, 1e+20, 1e+21], "seebeck_coefficient_microvolt_per_K": {"300 K": [76, 50, null, null], "600 K": [58, 83, null, null], "900 K": [52, 72, null, null]}, "seebeck_coefficient_with_scattering_by_density_of_states_microvolt_per_K": {"300 K": [1, 0, null, null], "600 K": [9, 3, null, null], "900 K": [12, 8, null, null]}, "conductivity_over_relaxation_time_1e18_per_ohm_m_s": {"300 K": [0.61, 2.5, null, null], "600 K": [1.7, 2.6, null, null], "900 K": [3.4, 3.8, null, null]}, "undoped_seebeck_coefficient_microvolt_per_K": {"300 K": 55, "600 K": 51, "900 K": 49}, "undoped_seebeck_coefficient_with_scattering_by_density_of_states_microvolt_per_K": {"300 K": 14, "600 K": 10, "900 K": 12}, "undoped_conductivity_over_relaxation_time_1e18_per_ohm_m_s": {"300 K": 0.46, "600 K": 1.6, "900 K": 3.3}, "undoped_carriers_of_each_sign_per_cm3": {"300 K": 7.9e+17, "600 K": 5.3e+18, "900 K": 1.5e+19}, "fermi_level_below_the_valence_band_top_eV": {"300 K": [0.12, 0.27, null, null], "600 K": [0.19, 0.26, null, null], "900 K": [0.27, 0.3, null, null]}, "conductivity_mass_in_electron_masses": {"300 K": [0.06, 0.11, null, null], "600 K": [0.1, 0.12, null, null], "900 K": [0.15, 0.15, null, null]}, "seebeck_mass_in_electron_masses": {"300 K": [0.038, 0.078, null, null], "600 K": [0.07, 0.084, null, null], "900 K": [0.1, 0.11, null, null]}, "highest_power_factor_over_relaxation_time_1e10_W_per_m_K2_s": {"300 K": 0.65, "600 K": 2.5, "900 K": 5.0}, "doping_at_that_power_factor_per_cm3": {"300 K": 4e+19, "600 K": 6e+19, "900 K": 6e+19}, "seebeck_coefficient_at_that_power_factor_microvolt_per_K": {"300 K": 33, "600 K": 56, "900 K": 77}, "gap_of_these_bands_eV": 0.04}, "structure": {"cell": {"a": 8.499}, "sites": [["Rh", "8c", 0.25, 0.25, 0.25], ["As", "24g", 0, 0.1457, 0.3485]], "relaxed_in": "r²SCAN", "starting_structure": "a measured one from the Crystallography Open Database"}, "ground_state": {"method": "r²SCAN", "program": "dft", "energy_above_hull_meV_per_atom": 0, "magnetic_order": "none"}, "notes_on_the_results": {"notes": ["The bands are r²SCAN's, corrected by a fit to HSE06's own levels at 58 k-points. Near the edges the fit misses a point that is left out of it by about 22 meV, on average.", "The bands have a gap of 0.04 eV, against next to no gap or overlap in r²SCAN with spin–orbit coupling. A narrow gap or an overlap can change much with the method, and these results with it.", "Within 0.3 eV of their top, the valence bands have maxima at Γ (one valley). Near the conduction band's bottom the fit misses one of HSE06's own levels by 61 meV.", "If the real crystal has a gap, even HSE06 may leave it too narrow or closed, since the structure was relaxed without one, which can move the bonds that set it.", "The undoped crystal's own electrons and holes change the coefficient by 10 μV/K or more up to 10¹⁸ per cm³ at 300 K, up to 10¹⁹ at 600 K and up to 10¹⁹ at 900 K, and the second set's often at heavier doping and lower temperature too. Those values hang on the gap, and on giving electrons and holes the same relaxation time.", "A null Seebeck coefficient at one doping is where the Fermi level would lie over 0.5 eV beyond the gap, which wasn't calculated.", "The highest power factor is sought among the dopings of 10¹⁷ to 10²¹ per cm³ that give the coefficient the carriers' own sign, and leave the Fermi level within 0.5 eV of the gap. At 600 and 900 K it is still rising at one of those limits. At 300, 600 and 900 K its coefficient is under 100 μV/K in size, so the carriers' own conduction of heat would leave a poor thermoelectric.", "The remaining notes are on the crystal's structure and ground state.", "The ground state's bands, in r²SCAN, touch or overlap only slightly, and that functional can close a real gap."]}, "run_times": {"this_property": ["r²SCAN+SOC single point with band energies, 7 runs (16 atoms, 6×6×6 k-mesh): from 10 s (bands at 4 k-points) to 63 s (bands at 64 k-points) on 16 vCPUs (AMD EPYC), summing to 4.1 min.", "Gaussian-process model of a hybrid's correction to the bands, 5 runs: 1 to 2 s each on 4 vCPUs (Intel Xeon), summing to 9 s.", "HSE06+SOC single point with band energies, 9 runs (16 atoms, 3×3×3 k-mesh, bands at 6 k-points, light settings): 2.0 to 2.8 min each on 32 vCPUs (AMD EPYC), summing to 21 min.", "BoltzTraP2, band interpolation and Boltzmann transport (16 atoms, 9 bands, 187 irreducible k-points): 5 s on 4 vCPUs (Intel Xeon).", "BoltzTraP2, band interpolation and search for valleys (16 atoms, 9 bands, 187 irreducible k-points): 6 s on 4 vCPUs (Intel Xeon).", "Together these used 12 vCPU-hours."]}}